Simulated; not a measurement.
{"formula": "CoPd", "space_group": "P4/mmm", "property": "phonon-limited electrical resistivity", "method": {"name": "An attempt at harmonic phonons and their coupling to each spin's electrons by linear response in PBEsol, without spin–orbit coupling", "program": "dft", "known_error": "It leaves out magnons and disorder of the spins, and in our tests it gave 0.24 to 0.79 times the measured resistivities of seven magnets that are ordered at 300 K, and Fe's current a polarisation of 21%, against 77% measured in a film (arXiv:2412.20531)."}, "notes": ["It's in PBEsol since we don't run r²SCAN's linear response on magnets.", "The remaining notes are on the crystal's structure and ground state.", "r²SCAN puts the magnetic metals Cr, Fe and Co too low in energy beside many of their compounds, so one that has been made can seem unstable, most of all where that element is among its competing phases.", "r²SCAN can give a metal moments that are too large, or that the real one lacks, and can choose the wrong order."], "structure": {"cell": {"a": 2.64, "c": 3.765}, "sites": [["Co", "1a", 0, 0, 0], ["Pd", "1d", 0.5, 0.5, 0.5]], "relaxed_in": "r²SCAN", "starting_structure": "a calculated one from the Alexandria database"}, "values": {"resistivity_300K_microohm_cm": null}, "ground_state": {"method": "r²SCAN", "program": "dft", "energy_above_hull_meV_per_atom": 78, "magnetic_order": "ferromagnetic"}, "notes_on_the_results": {"notes": ["No value is given. In PBEsol it has an imaginary harmonic phonon, of 4.9i meV at q = (0.5, 0, 0.5) in the reciprocal axes of the cell that is given. In this magnetic order the crystal may distort, or be held by its atoms' own motion, or the functional may be wrong. A mode this small can also come from too few k-points. In that phonon, Co has 64% of the atoms' mean square displacement and Pd 36%. That displacement is 64% in the plane of a and b and 36% along c. Of the mean square motion between Co and its nearest neighbours (Pd and Co), 39% is along the bonds and the rest across them. The run stops at the first phonon past about 2.5i meV, so any that it hadn't reached may be more strongly imaginary. For the linear response, the crystal was first relaxed again in PBEsol, where its volume is 3.2% smaller. The moments within its atoms' spheres are 9% below the ground state's, and its net moment is 2.23 μB per formula unit, against the ground state's 2.38."]}, "run_times": {"this_property": ["PBEsol single point (2 atoms, 360 k-points, spin-polarised): 5 s on 4 vCPUs (Intel Xeon).", "PBEsol relaxation, 2 runs (2 atoms, spin-polarised): 18 s (3,388 k-points, 5 steps) and 31 s (8,100 k-points, 7 steps) on 4 vCPUs (Intel Xeon).", "PBEsol DFPT electron–phonon coupling with its ground state and Boltzmann resistivity, stopped early after an imaginary phonon (2 atoms, 1,728 k-points, 64-point q-mesh, spin-polarised): 2.3 min on 16 vCPUs (AMD EPYC).", "Together these used 40 vCPU-minutes."]}}